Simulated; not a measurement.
{"step": "AlH3Br* → AlH3* + Br*", "face": "W(110)", "about": "Part of a network of reactions for the thermal atomic layer deposition of W on itself. The slab was cut from the crystal at rev-vdW-DF2's lattice (a = 3.172 Å), and is 6.7 Å thick, with its lowest 50% of atoms held. In rev-vdW-DF2's tests of this slab with Cl, CO and an adatom, a finer k-mesh than the energies' moved an energy of adsorption by up to 0.04 eV (2.1%), a wider cell (where the site was the same) by 0.010 eV (0.5%), and more held layers by 0.02 eV (0.8%), where the percentages are of those energies' mean size.", "method": "Plane-wave PAW DFT in our DFT code. rev-vdW-DF2 made the structures and vibrations, from starts that learned potentials proposed, and r²SCAN+rVV10, optB88-vdW and RPBE are single points on those structures. optB88-vdW is close kin to rev-vdW-DF2, so their agreement shows little, and RPBE has no dispersion, so it binds large fragments too weakly. A star marks what is adsorbed. Each fragment is alone in its cell on a clean face, where a film that grows is crowded and rough. Energies are electronic, with no zero-point energy unless they say so. The slab is W64, with its lowest 32 atoms held, in a cell of 1.14 nm² by 22.5 Å, with a dipole correction. Its k-mesh is 3×3 for structures and 3×3 for energies, which are extrapolated from a Gaussian smearing of 0.2 eV. Each energy had a search for lower electronic states. rev-vdW-DF2's also tested for a magnet, and the other methods have spin only where it found one. Wavenumbers are with the slab held still, so by the reduced mass the stretch of a bond to one of its atoms is too low, by up to about half where that atom is much the lighter. Reactants and products are each at their lowest found, and apart, from runs that aren't among those timed here. Atoms count as bonded within 1.22 times the sum of their covalent radii plus 0.1 Å, and hollows of different stacking aren't told apart.", "search": "The learned potential PET-MAD began 18 scans and 40 guesses with the bonds half made, and refined the lowest, which it also tried at 24 other places. Another learned potential climbed from 32 copies of the lowest tops. DFT tried 1 of the lowest paths, and a lower one may exist. Moves between sites and conformers are taken to be faster than the step. One calculator jumped between all these structures, which is the likely cause of any warning on its trajectory's energy.", "known_errors": ["Against 15 barriers of small molecules on Ru, Rh, Ir and NiAl, derived from measurements (three are those of functionals that match molecular beams, one of them RPBE), the mean absolute error was 0.41 eV (46% of the mean size) in rev-vdW-DF2, 0.50 (55%) in r²SCAN+rVV10, 0.35 (39%) in optB88-vdW and 0.16 (18%) in RPBE. On average rev-vdW-DF2 put the 7 from the gas 0.56 eV (77%) too low, the 5 splittings on the surface 0.29 eV (31%) too low and the 3 recombinations 0.28 eV (22%) too high. In rev-vdW-DF2, 29 differences between them of over 0.2 eV (0.87 on average) were 58% off, and 86% had the right sign. So rev-vdW-DF2 missed our pass mark (0.2 eV and 25%, with differences under 50% off and 85% right in sign). RPBE met it. Trends between faces are barely tested. No measured case had a halogen, a precursor or a large ligand, or was on Mo or a silicide.", "In all 26 whole reactions that were checked against tabulated enthalpies (of metal halides, carbonyls and RuO₄), all four methods put the way from the gaseous precursor to the film too far uphill, by a mean 1.6 to 1.9 eV a molecule (47% to 57% of the mean size). Their spread doesn't show this error, and how it's shared among the steps is unknown.", "A random 162 steps were searched again on PET-MAD alone, about three times as hard and from another seed. In rev-vdW-DF2 its top was over 0.1 eV lower (about 14% of a typical barrier) in 24, and that much higher in 11. Only 10 of the lower ones were converged saddles that lead to the products, and those were at most 0.5 eV lower.", "As a test of the program alone, VASP made r²SCAN+rVV10 single points on the same structures for 1099 steps of smaller fragments without spin. Its barriers differed from our DFT code's by a mean 0.004 eV (0.6% of their mean size), and by at most 0.03."], "outcome": "The top is a saddle that was converged on DFT's forces, with a negative curvature along its mode. DFT relaxations from its two sides gave the structures before and after it. Those could stop at 0.05 eV/Å, so either may be a shelf and no true minimum.", "top_above_the_reactants_eV": {"rev-vdW-DF2": 0.48, "r²SCAN+rVV10": 0.58, "optB88-vdW": 0.53, "RPBE": 0.85, "range": "0.37 eV, 61% of their mean size (0.10 eV without RPBE)"}, "reaction_energy_eV": {"rev-vdW-DF2": -0.25, "r²SCAN+rVV10": -0.26, "optB88-vdW": -0.2, "RPBE": 0.03, "range": "0.29 eV, 157% of their mean size (0.06 eV without RPBE)", "signs": "too near zero to tell"}, "rates": {"about": "By transition-state theory, at kT/h over the highest in free energy of the top and the two sides, with no tunnelling, diffusion or count of equivalent paths. Where two fragments meet, a constant is per site, and is to be multiplied by both coverages. The adsorbate's atoms vibrate harmonically on a rigid slab, with imaginary modes and those under 50 cm⁻¹ raised to that, which understates the entropy of what is loosely bound.", "°C": [200, 300, 400], "forward": {"rev-vdW-DF2_zero_point_change_to_the_top_eV": -0.03, "rev-vdW-DF2_prefactor_over_the_top_at_300_°C_per_s": "9.6e+11", "log10_rate_constant_per_s": {"rev-vdW-DF2": [7.2, 8.0, 8.6], "r²SCAN+rVV10": [6.1, 7.1, 7.8], "optB88-vdW": [6.7, 7.6, 8.2], "RPBE": [3.2, 4.7, 5.8], "range": [4.0, 3.3, 2.8], "range_without_RPBE": [1.1, 0.9, 0.8]}}, "backward": {"rev-vdW-DF2_zero_point_change_to_the_top_eV": 0.0, "rev-vdW-DF2_prefactor_over_the_top_at_300_°C_per_s": "7.8e+11", "log10_rate_constant_per_s": {"rev-vdW-DF2": [4.2, 5.5, 6.4], "r²SCAN+rVV10": [3.0, 4.5, 5.6], "optB88-vdW": [4.2, 5.5, 6.4], "RPBE": [3.2, 4.7, 5.7], "range": [1.2, 1.0, 0.8], "range_without_RPBE": [1.2, 1.0, 0.8]}}}, "in_rev-vdW-DF2": {"apart": {"AlH3Br*": "Al to 3 W; H to 1 W (×3)", "AlH3*": "Al to 3 W; H to 1 W (×2)", "Br*": "Br to 3 W"}, "along_the_path": {"before": {"eV_against_the_top_on_the_structures_mesh": -0.18, "parting_Al1–Br2_Å": 2.44, "bonded": "Al to 4 W; Br to 1 W; H to 1 W (×3)"}, "top": {"eV_against_the_top_on_the_structures_mesh": 0.0, "parting_Al1–Br2_Å": 3.1, "bonded": "Al to 4 W; Br to 1 W; H to 1 W (×3)"}, "after": {"eV_against_the_top_on_the_structures_mesh": -0.45, "parting_Al1–Br2_Å": 4.3, "bonded": "Al to 3 W; Br to 3 W; H to 1 W (×3)"}}, "at_the_top": {"bonds_to_the_slab_Å": {"Al1–W(s)": [2.58, 2.58, 2.73, 3.17], "Br2–W(s)": [2.59], "H3–W(s)": [1.9], "H4–W(s)": [1.91], "H5–W(s)": [1.91]}, "own_bonds_Å": {"Al1–H3": 1.79, "Al1–H4": 1.74, "Al1–H5": 1.74}, "bader_charge_e": -0.54, "bader_charges_e": {"Al1": 1.82, "Br2": -0.54, "H3": -0.61, "H4": -0.61, "H5": -0.61}, "work_function_eV": {"clean": 5.02, "with_it": 4.72}, "d_band_centre_of_the_bonded_atoms_when_clean_eV": 0.0, "largest_move_of_a_slab_atom_Å": 0.11, "wavenumbers_cm-1": "70i 38 133 164 253 288 463 482 578 1020 1065 1109 1248 1328 1345", "structure_Å": "Al1 0.00 0.00 1.97; Br2 2.46 -1.78 2.60; H3 -1.46 1.03 1.99; H4 1.26 1.20 1.92; H5 -0.71 -1.58 1.92; W(s) -0.70 -1.53 0.01; W(s) -1.63 1.15 0.10; W(s) 2.07 -1.46 0.06; W(s) 1.22 1.17 0.02"}}, "run_times": ["a search for a fragment's poses with the learned potential PET-MAD (69 atoms): 151 s on 16 vCPUs (Intel Xeon).", "a search for a step's saddles with the learned potential PET-MAD (69 atoms): 855 s on 16 vCPUs (Intel Xeon).", "rev-vdW-DF2 search for a saddle and its ends in our DFT code, with the learned potential PET-MAD choosing the steps (69 atoms): 1,908 s on 16 vCPUs (Intel Xeon).", "rev-vdW-DF2 relaxation of a slab in our DFT code (64 atoms): 78 s on 16 vCPUs (Intel Xeon).", "rev-vdW-DF2 single point on a slab in our DFT code, with a search for lower electronic states, 3 runs (64 to 69 atoms): 35 to 365 s each on 16 vCPUs (AMD EPYC).", "r²SCAN+rVV10 single point on a slab in our DFT code, with a search for lower electronic states, 2 runs (64 to 69 atoms): 196 to 281 s each on 16 vCPUs (Intel Xeon).", "optB88-vdW single point on a slab in our DFT code, with a search for lower electronic states, 2 runs (64 to 69 atoms): 49 to 75 s each on 16 vCPUs (AMD EPYC).", "RPBE single point on a slab in our DFT code, with a search for lower electronic states, 2 runs (64 to 69 atoms): 36 to 52 s each on 16 vCPUs (AMD EPYC).", "searches for saddles and their ends with a learned potential, and not DFT (69 atoms): 12 s on one shared H100.", "rev-vdW-DF2 force constants of an adsorbate by finite differences in our DFT code (69 atoms): 813 s on 16 vCPUs (AMD EPYC)."]}